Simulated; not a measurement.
{"formula": "PbDyAgCl6", "space_group": "P-31c", "property": "band gap", "method": {"name": "HSE06, without phonons or spin–orbit coupling, but for the values that name the coupling", "program": "Our DFT code (and our DFT code for the ground state's spin–orbit coupling)", "known_error": "In our tests on ten halides of Tl or Pb, HSE06 without spin–orbit coupling missed the measured gap by 0.3 eV on average, either way."}, "notes": ["HSE06's band edges were sought on its k-mesh, at points where the ground state's bands lie at or near their edges, and where its own levels pointed to a narrower gap. So a place that symmetry doesn't fix is usually taken from those bands, and is only rough.", "Real 4f levels can lie within the gap, and absorb light below it.", "In our tests on five halides of Tl or Pb, HSE06's gap with the coupling was 0.4 to 1.0 eV narrower than the measured one.", "Coordinates of k are in the reciprocal axes of the conventional cell.", "The remaining notes are on the crystal's structure and ground state.", "Dy is calculated as trivalent, with its 4f electrons held in the core, so their moment and levels are left out. Its PAW file is pslibrary's, regenerated with an added f projector that was set by agreement with VASP."], "structure": {"cell": {"a": 6.807, "c": 12.516}, "sites": [["Ag", "2c", "1/3", "2/3", 0.25], ["Pb", "2b", 0, 0, 0], ["Dy", "2d", "2/3", "1/3", 0.25], ["Cl", "12i", 0.0102, 0.357, 0.6284]], "relaxed_in": "r²SCAN+rVV10", "starting_structure": "a calculated one from the Alexandria database"}, "values": {"band_gap_eV": 4.39, "gap_type": "indirect", "valence_top_at": "near k = (0.33, 0.33, 0.44)", "conduction_bottom_at": "M", "least_direct_gap_eV": 4.52, "least_direct_gap_at": "near k = (0.33, 0.33, 0.44)", "band_gap_with_spin_orbit_eV": 3.63, "least_direct_gap_with_spin_orbit_eV": 3.65}, "ground_state": {"method": "r²SCAN+rVV10", "program": "Our DFT code, and our DFT code for spin–orbit coupling", "energy_above_hull_meV_per_atom": 39, "band_gap_eV": 3.53, "band_gap_with_spin_orbit_eV": 2.77, "magnetic_order_without_4f_moments": "none"}, "notes_on_the_results": {"notes": ["The gap with spin–orbit coupling is HSE06's, less the 0.76 eV that the coupling takes from the gap in r²SCAN+rVV10 on this structure. That is only an estimate. The least direct gap with it is estimated in the same way. HSE06 itself wasn't run with the coupling, which the build that ran it can't add with 4f electrons in the core.", "The remaining notes are on the crystal's structure and ground state.", "The earlier builds can't add it with PAW files that hold 4f electrons in the core. The two runs' gaps are 2.77 eV with the coupling and 3.53 eV without it, and the gap that is given adds that change to the ground state's own."]}, "run_times": {"this_property": ["Our DFT code, HSE06 single point with band energies (18 atoms, 12 k-points, bands at 4 k-points): 2.2 min on 16 vCPUs (Intel Xeon)."]}}